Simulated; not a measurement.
{"formula": "NaCdInF6", "space_group": "P4_2nm", "property": "refractive index and optical absorption", "method": {"name": "r²SCAN by independent particles, moved to HSE06's gap, without excitons, local fields, phonons or spin–orbit coupling", "program": "dft", "known_error": "In our tests on 54 crystals with direct gaps over 1.2 eV, it missed the refractive index measured below the gap by 3% on average, while Abbe numbers were about a quarter too high, and absorption near the edge was often only half the measured."}, "notes": ["The onsets rest on HSE06's gap, which is too narrow in such halides, and leave out excitons, which lower a real edge and so take back part of that error. In our tests on five, that gap lay from 1.5 eV under the measured edge of absorption to 0.3 above it.", "The remaining notes are on the crystal's structure and ground state.", "The gap of a halide in r²SCAN is typically 25 to 35% too narrow, by our tests."], "values": {"refractive_index_at_long_wavelengths": 1.45, "electronic_permittivity": 2.11, "refractive_index_at_589_nm": 1.46, "refractive_index_at_589_nm_by_polarisation": {"across c": 1.46, "along c": 1.48}, "birefringence_at_long_wavelengths": 0.022, "birefringence_at_589_nm": 0.023, "abbe_number": 73, "onset_of_direct_absorption_at_1_per_μm_eV": 6.82, "onset_above_band_gap_eV": 0.72, "onset_of_direct_absorption_at_10_per_μm_eV": 7.32, "direct_absorption_at_589_nm_per_μm": 0, "efficiency_of_an_ideal_solar_cell_0.5_μm_thick_by_direct_absorption_percent": 0.0}, "structure": {"cell": {"a": 5.059, "c": 10.244}, "sites": [["Na", "2a", 0, 0, 0], ["Cd", "2a", 0, 0, 0.3319], ["In", "2a", 0, 0, 0.6656], ["F", "4c", 0.1872, 0.1872, 0.5091], ["F", "4c", 0.1916, 0.1916, 0.8191], ["F", "4c", 0.2089, 0.2089, 0.1694]], "relaxed_in": "r²SCAN", "starting_structure": "a calculated one from the Alexandria database"}, "ground_state": {"method": "r²SCAN", "program": "dft", "energy_above_hull_meV_per_atom": 8, "magnetic_order": "none"}, "notes_on_the_results": {"notes": ["Every transition is moved up by 1.42 eV, which makes the least direct gap 6.41 eV, as in HSE06. The band gap in HSE06 is 6.10 eV, and without phonons nothing is absorbed between the two.", "The transition across r²SCAN's least direct gap, at Γ, is forbidden or nearly so: its Kane energy 2|p|²/m is under 0.01 eV. The first transition at that point whose mean Kane energy is 1 eV or more lies 0.45 eV higher.", "Direct absorption that is under 1 per μm, but can still matter in a thick piece, begins at the least direct gap of 6.41 eV.", "Some polarisation reaches 1 per μm at 6.79 eV, and at 6.88 eV all of them do, a spread of 0.09 eV. By axis, it is first reached at 6.79 eV across c and 6.88 eV along c.", "Up to 13 eV, the mean ε₂, smoothed by 0.1 eV, has peaks of 1.1 at 9.4 eV, 1.2 at 10.1 eV and 1.4 at 12.2 eV."]}, "run_times": {"this_property": ["HSE06 single point with band energies (18 atoms, 18 k-points, bands at 5 k-points): 12 s on 16 vCPUs (AMD EPYC).", "r²SCAN single point with independent-particle optics (18 atoms, 64 k-points, 140 bands, k·p interpolation between the k-points): 2.4 min on 4 vCPUs (Intel Xeon).", "r²SCAN single point with independent-particle optics (18 atoms, 64 k-points, 1 k-point for the optics, 35 empty bands): 39 s on 4 vCPUs (Intel Xeon).", "Together these used 15 vCPU-minutes."]}}